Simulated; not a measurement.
{"formula": "LiTaF6", "space_group": "Fm-3m", "property": "spin–orbit splittings at the band edges", "method": {"name": "r²SCAN with spin–orbit coupling", "program": "dft", "known_error": "In our tests on 11 semiconductors with no atom heavier than tellurium, r²SCAN's split-off energies were typically 5% under the measured ones (in Carrier and Wei, arXiv:cond-mat/0403409), while its gaps are usually too narrow, and its spin splittings have had only one test against measurement (Sakano et al., arXiv:1205.3005)."}, "notes": ["The bands, and so the gap, were made self-consistent with spin–orbit coupling, with no atom moved.", "The crystal has an inversion, which with time reversal keeps every level twofold, so no band's spins are split.", "The remaining notes are on the crystal's structure and ground state.", "The gap of a halide in r²SCAN is typically 25 to 35% too narrow, by our tests.", "With spin–orbit coupling a gap in r²SCAN is usually too narrow, so it needn't be nearer the real one than the gap without."], "values": {"r²SCAN_gap_without_the_coupling_eV": 6.95, "r²SCAN_gap_with_the_coupling_eV": 6.79, "valence_top_at": "Γ", "conduction_bottom_at": "Γ", "valence_split_off_energy_eV": 0.033, "valence_spin_splitting_meV": 0, "valence_spin_splitting_coefficient_α_eV_Å": 0, "conduction_split_off_energy_eV": 0.49, "conduction_spin_splitting_meV": 0, "conduction_spin_splitting_coefficient_α_eV_Å": 0}, "structure": {"cell": {"a": 7.823}, "sites": [["Li", "4a", 0, 0, 0], ["Ta", "4b", 0.5, 0.5, 0.5], ["F", "24e", 0.2566, 0, 0]], "relaxed_in": "r²SCAN", "starting_structure": "a calculated one from the Alexandria database"}, "ground_state": {"method": "r²SCAN", "program": "dft", "energy_above_hull_meV_per_atom": 0, "magnetic_order": "none"}, "notes_on_the_results": {"notes": ["Without the coupling, the valence edge at Γ is a threefold level. With it, the edge there is fourfold, counting spins, and a twofold level lies 33 meV lower, which is the split-off energy.", "Without the coupling, the conduction edge at Γ is a threefold level. With it, the edge there is fourfold, counting spins, and a twofold level lies 488 meV higher, which is the split-off energy."]}, "run_times": {"this_property": ["r²SCAN+SOC single point with band energies (8 atoms, 4×4×4 k-mesh, with a search for the band edges over many further k-points): 4 s on 16 vCPUs (Intel Xeon)."]}}